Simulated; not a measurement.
{"formula": "Na3NpO4(OH)2·2H2O", "space_group": "P2_1/c", "property": "elastic stiffness", "method": {"name": "r²SCAN, from the stresses under strains of about 1% with the atoms relaxed, at 0 K", "program": "dft", "known_error": "In our tests of r²SCAN on semiconductors and insulators without moments, the bulk modulus was typically 6% from the measured one (167 crystals), and the shear modulus 4%, mostly too high (57)."}, "notes": ["The constants are the independent ones, in Voigt's notation, with x along a and y in the plane of a and b.", "The first three moduli are a polycrystal's, as Hill's means of Reuss's and Voigt's bounds, and they give the sound speeds and the Debye temperature. The hydrostatic bulk modulus is a single crystal's, in the limit of zero pressure. The minimum conductivity is Cahill's estimate of what vibrations alone would carry in the same solid fully disordered, at high temperature, and isn't the crystal's.", "An elastically stable crystal can still have unstable vibrations.", "The values leave out spin–orbit coupling.", "The remaining notes are on the crystal's structure and ground state.", "Where empty 5f levels set the gap, that in r²SCAN can be far narrower than a hybrid functional's, and we haven't tested it against measurement.", "With spin–orbit coupling a gap in r²SCAN is usually too narrow, so it needn't be nearer the real one than the gap without."], "structure": {"cell": {"a": 7.804, "b": 7.725, "c": 6.798, "beta": 113}, "sites": [["Na", "2a", 0, 0, 0], ["Na", "4e", 0.3599, 0.1779, 0.9035], ["Np", "2c", 0, 0, 0.5], ["O", "4e", 0.1231, 0.2154, 0.5424], ["O", "4e", 0.158, 0.561, 0.2832], ["O", "4e", 0.2258, 0.5914, 0.8725], ["O", "4e", 0.474, 0.0526, 0.2484], ["H", "4e", 0.2098, 0.7152, 0.8406], ["H", "4e", 0.3807, -0.008, 0.2913], ["H", "4e", 0.4121, 0.5669, 0.1202]], "relaxed_in": "r²SCAN", "starting_structure": "a measured one from the Crystallography Open Database"}, "values": {"bulk_modulus_GPa": 36.4, "shear_modulus_GPa": 16.9, "young_modulus_GPa": 44.0, "poisson_ratio": 0.3, "elastically_stable": true, "elastic_constants_GPa": {"C11": 68.3, "C12": 21.3, "C13": 24.6, "C22": 67.9, "C23": 18.9, "C33": 67.2, "C44": 13.5, "C55": 17.3, "C66": 11.8, "C15": -1.9, "C25": -2.7, "C35": -7.8, "C46": -1.4}, "density_g_per_cm3": 3.87, "hydrostatic_bulk_modulus_GPa": 35.9, "bulk_modulus_bounds_GPa": [35.9, 37.0], "shear_modulus_bounds_GPa": [16.1, 17.8], "universal_anisotropy_index": 0.54, "bulk_over_shear_modulus": 2.15, "young_moduli_along_x_y_z_GPa": [55.9, 59.1, 53.6], "linear_compressibilities_along_x_y_z_per_TPa": [8.24, 9.65, 9.95], "longitudinal_sound_speed_km_per_s": 3.9, "transverse_sound_speed_km_per_s": 2.09, "mean_sound_speed_km_per_s": 2.34, "debye_temperature_K": 318, "minimum_lattice_thermal_conductivity_W_per_m_K": 0.94}, "ground_state": {"method": "r²SCAN", "program": "dft", "energy_above_hull_meV_per_atom": 5, "magnetic_order": "none"}, "run_times": {"this_property": ["r²SCAN relaxation in a fixed cell for the elastic constants, 9 runs (36 atoms, 48 k-points): from 41 s (4 steps) to 2.1 min (10 steps) on 16 vCPUs (AMD EPYC), summing to 14 min."]}}